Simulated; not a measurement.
{"formula": "Mg14MnVO16", "space_group": "Pmmm", "property": "Bader charges", "method": {"name": "r²SCAN+U (U = 1.7 eV on Mn and 1 eV on V), with Bader's analysis of the density", "program": "our DFT code", "known_error": "In our tests on over 100 crystals, our DFT code's and VASP's mean charges of an element differed by 0.01 e in the median, and by about 0.3 e at most, in perchlorates, where our DFT code's match a calculation with all the electrons."}, "notes": ["Sites are numbered by element in the order of the structure's list, and are given only where an element's atoms differ by 0.05 e or more.", "A Bader charge is not an oxidation state: in a salt it's usually smaller, and in an alloy it also counts how the atoms share the space.", "Our own script averages the atoms' charges, and gives any maximum of the density on a bond between two like atoms of a non-metal or metalloid to those atoms.", "The remaining notes are on the crystal's structure and ground state.", "In our tests on oxides, the gap in r²SCAN with a U missed measured ones by 0.5 eV on average, and was about as often too wide as too narrow.", "r²SCAN+U can choose the wrong magnetic order, or give one to a crystal that really has none."], "caution": "The crystal's structure or ground state is in some doubt; see the notes after the results.", "values": {"mean_charges_e": {"Mg": 1.74, "Mn": 1.46, "V": 1.45, "O": -1.71}, "charges_of_unlike_sites_e": {"O1": -1.74, "O2": -1.74, "O3": -1.65, "O4": -1.65, "O5": -1.7, "O6": -1.7, "O7": -1.74, "O8": -1.65, "O9": -1.74}, "mean_basin_volumes_Å3": {"Mg": 4.5, "Mn": 8.9, "V": 9.3, "O": 13.9}}, "structure": {"cell": {"a": 4.233, "b": 8.463, "c": 8.469}, "sites": [["Mg", "1a", 0, 0, 0], ["Mg", "1c", 0, 0, 0.5], ["Mg", "2o", 0.5, 0.2479, 0], ["Mg", "2p", 0.5, 0.2491, 0.5], ["Mg", "2s", 0.5, 0, 0.2502], ["Mg", "2t", 0.5, 0.5, 0.2508], ["Mg", "4u", 0, 0.2485, 0.2504], ["Mn", "1e", 0, 0.5, 0], ["V", "1g", 0, 0.5, 0.5], ["O", "1b", 0.5, 0, 0], ["O", "1d", 0.5, 0, 0.5], ["O", "1f", 0.5, 0.5, 0], ["O", "1h", 0.5, 0.5, 0.5], ["O", "2m", 0, 0.2417, 0], ["O", "2n", 0, 0.2448, 0.5], ["O", "2q", 0, 0, 0.2508], ["O", "2r", 0, 0.5, 0.2517], ["O", "4v", 0.5, 0.2507, 0.25]], "relaxed_in": "r²SCAN+U (U = 1.7 eV on Mn and 1 eV on V)", "starting_structure": "a calculated one from the Materials Project"}, "ground_state": {"method": "r²SCAN+U", "program": "our DFT code", "energy_above_hull_meV_per_atom": 21, "magnetic_order": "antiferromagnetic"}, "notes_on_the_results": {"notes": ["The remaining notes are on the crystal's structure and ground state.", "The lowest calculated mixture of competing phases rests on the fitted energy of Mn, with which that metal's compounds are usually off by 0.1 eV for each of its atoms, and seldom by over 0.3. Alloys and other metal-rich compounds of Mn are left out in r²SCAN+U, and one of them might lower the mixture."]}, "run_times": {"this_property": ["Our DFT code, r²SCAN+U single point with Bader charges (64 atoms, 96 k-points, spin-polarised): 81 s on 16 vCPUs (AMD EPYC)."]}}